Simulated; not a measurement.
{"formula": "Mn4SbSe8", "space_group": "R-3m", "property": "magnetic ground state among collinear orders", "method": {"name": "r²SCAN", "program": "dft", "known_error": "On metals of V to Ni other than oxides and halides in our tests, it told rightly whether a magnet has a net moment or is an antiferromagnet in 82 of 96, made strong magnets' net moments 14% too large on average, and gave moments to 13 of 22 that have no magnetic order. Its competing phases and elements may have used any of our builds. Put on one zero, their energies agreed within 0.13 meV per atom in nine of ten, but about one magnetic run in fifty ended in another state."}, "notes": ["The moments are spins alone, and a site's is that within a sphere whose radius is about 0.4 of its atom's shortest bond.", "A label such as Mn1 counts that element's sites, in the structure's order.", "The values with spin–orbit coupling rest on a further run, with no atom moved and the spins started along c. All the others leave it out.", "The polarisation is averaged over about 0.1 eV.", "Without a U, r²SCAN can turn an insulating sulfide or selenide with moments into a metal, as r²SCAN did GaV₄S₈ in our tests, though most such metals had no gap in HSE06 either.", "r²SCAN can give a metal moments that are too large, or that the real one lacks, and can choose the wrong order."], "caution": "Some of these results are doubtful; see the notes after them.", "structure": {"cell": {"a": 7.396, "c": 19.645}, "sites": [["Mn", "3a", 0, 0, 0], ["Mn", "9e", 0.5, 0, 0], ["Sb", "3b", 0, 0, 0.5], ["Se", "6c", 0, 0, 0.2642], ["Se", "18h", 0.1662, 0.8338, 0.5931]], "relaxed_in": "r²SCAN", "starting_structure": "a calculated one from the Alexandria database"}, "values": {"magnetic_order": "ferromagnetic", "kind_of_order_is_decided_in_this_method": true, "net_moment_μB_per_formula_unit": 15.0, "magnetisation_T": 0.56, "site_moments_μB": {"Mn1": 4.12, "Mn2": 3.69, "Sb": 0.14, "Se1": -0.2, "Se2": -0.11}, "spin_polarisation_at_fermi_level_percent": 100, "whole_band_gap_of_the_insulating_spin_eV": 1.23, "with_spin_orbit": {"sizes_of_spin_moments_μB": {"Mn": {"from": 3.68, "to": 4.12}, "Se": 0.13}, "net_spin_moment_μB_per_formula_unit": 15.01}, "without_it_on_the_same_k_points": {"sizes_of_spin_moments_μB": {"Mn": {"from": 3.68, "to": 4.13}, "Se": 0.13}, "net_spin_moment_μB_per_formula_unit": 15.0}, "list_of_orders": [{"order": "parallel spins", "energy_meV_per_magnetic_atom": 0}, {"order": "spins opposed in none of the Mn1–Mn2 pairs at 3.70 Å, none of the Mn2–Mn2 pairs at 3.70 Å and half of the Mn1–Mn2 pairs at 6.89 Å", "energy_meV_per_magnetic_atom": 18.5}, {"order": "spins opposed in 1/3 of the Mn1–Mn2 pairs at 3.70 Å, 2/3 of the Mn2–Mn2 pairs at 3.70 Å and 1/3 of the Mn1–Mn2 pairs at 6.89 Å", "energy_meV_per_magnetic_atom": 41}, {"order": "spins opposed in all of the Mn1–Mn2 pairs at 3.70 Å, none of the Mn2–Mn2 pairs at 3.70 Å and all of the Mn1–Mn2 pairs at 6.89 Å", "energy_meV_per_magnetic_atom": 63}]}, "ground_state": {"method": "r²SCAN", "program": "dft", "energy_above_hull_meV_per_atom": 52}, "notes_on_the_results": {"notes": ["By their coarse meshes of k-points, the list's energies can be several meV off.", "This is the lowest state found from ten collinear starts. The list's distances and energies, per Mn, are from rougher runs with fewer k-points, on the structure relaxed from parallel spins. With the two compared states relaxed and with the full k-points, the best other state of short period (spins opposed in none of the Mn1–Mn2 pairs at 3.70 Å, none of Mn2–Mn2 at 3.70 Å and all of Mn1–Mn2 at 6.89 Å) lies 27 meV per Mn higher. An order that turns over less often, as with two layers up and two down, or unevenly, as with one spin in four, lies closer to parallel spins, at +14.1 meV per Mn with the full k-points, but isn't counted as the best other state. The list leaves out further states, from +44 up.", "The best other state, which lay at +44 meV per Mn in the rougher runs, has relaxed into a structure that differs from the ground state's by a strain of up to 3.4% and shifts of up to 0.06 Å. A start with parallel spins that is relaxed from there reaches no clearly lower form.", "The Mn ions lie on a symmetry axis and, by a rough count from the net moment, may have their d level partly filled, and no run started from a Jahn–Teller distortion that alternates from ion to ion. So r²SCAN could have missed a gap that needs such a distortion, or an order of the orbitals or charges.", "It is a half-metal, with its gap in the minority spin."]}}